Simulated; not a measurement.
{"formula": "Ca3Pt4Ga2", "space_group": "C2/m", "property": "orbital make-up of the electronic states", "method": {"name": "r²SCAN, with Löwdin's projections of the states", "program": "our DFT code", "known_error": "In our tests on 61 crystals, our DFT code and VASP agreed within 0.05 eV on a centre and 1 point on a share nine times in ten, but another choice of orbitals often changes a share by 10 to 60% of itself, and typically moves a centre by 0.1 eV, or by 0.3 for an early metal's d and 0.7 for a metal's p."}, "notes": ["Our DFT code projects the states on free atoms' orbitals, made orthogonal by Löwdin's method, and our own script averages over energy, so counts and shares are approximate.", "A shell's centre is the mean energy of the middle 80% of its filled states, over all its element's atoms, and its marks are the means around their 10% and 90% points. Its count includes its share of the bonds, so a formally empty shell has one too.", "Energies are from the Fermi level, and states are counted down to −12 eV, or −17 for Ga 4s and Ga 4p. A shell may have gaps between its marks, so its centre is a mean and needn't be a level. Weight in a distant band can pull a mark far out, and the centre too.", "Densities of states are of both spins, and are converged to about 5%, except beside narrow peaks and in dips. Those at the Fermi level are averaged over about 0.1 eV, so beside a steep edge they take in its tail.", "The rest of the states lies in shells that aren't named, such as most elements' outer s, or in no orbital, as between the atoms. Most metals' empty p shells aren't projected on, so their neighbours' counts and shares take in part of that weight.", "The empty d shell of Ca is projected on for the shares, and not for the counts.", "The d shell of Ca is wide enough to take in part of the neighbours' states, so its weight at the Fermi level can be too high.", "These states are calculated without spin–orbit coupling, which would split Pt 5d."], "structure": {"cell": {"a": 10.442, "b": 4.25, "c": 8.654, "beta": 100.81}, "sites": [["Ca", "2a", 0, 0, 0], ["Ca", "4i", 0.3825, 0, 0.6165], ["Pt", "4i", 0.0949, 0, 0.6309], ["Pt", "4i", 0.2757, 0, 0.9107], ["Ga", "4i", 0.3114, 0, 0.2213]], "relaxed_in": "r²SCAN", "starting_structure": "a calculated one from the Alexandria database"}, "values": {"filled_shells": {"Pt 5d": {"electrons_per_atom": 9.2, "centre_eV": -3.29, "lower_mark_eV": -5.0, "upper_mark_eV": -1.7}, "Ga 4s": {"electrons_per_atom": 1.4, "centre_eV": -6.78, "lower_mark_eV": -8.9, "upper_mark_eV": -1.5}, "Ga 4p": {"electrons_per_atom": 2.5, "centre_eV": -3.23, "lower_mark_eV": -5.8, "upper_mark_eV": -0.4}}, "states_at_the_fermi_level_per_eV_per_atom": 0.4, "mean_states_per_eV_per_atom_in_ranges_from_the_fermi_level": {"−1.5 to 0 eV": 0.37, "−0.3 to 0 eV": 0.37, "0 to 0.3 eV": 0.38, "0 to 1.5 eV": 0.44}, "shares_at_the_fermi_level_percent": {"Ga 4p": 36, "Pt 5d": 23, "Ca 3d": 18, "Ga 4s": 4, "the rest": 19}, "states_at_the_fermi_level_per_eV_per_atom_of_its_element": {"Ca 3d": 0.21, "Pt 5d": 0.21, "Ga 4s": 0.076, "Ga 4p": 0.66}}, "ground_state": {"method": "r²SCAN", "program": "our DFT code", "energy_above_hull_meV_per_atom": 64, "magnetic_order": "none"}, "notes_on_the_results": {"notes": ["Within 1.5 eV of the Fermi level the density of states, per eV and atom and averaged over about 0.1 eV, is highest (0.59) at +1.45 eV. Within 1.5 eV of the Fermi level it is lowest (0.30) at −1.25 eV."]}, "run_times": {"this_property": ["Our DFT code, r²SCAN single point with density of states, 2 runs (9 atoms, 324 k-points, 2,312-point k-mesh for the density of states): 40 to 60 s each on 16 vCPUs (AMD EPYC).", "Of these, the runs added for the analysis of the shells (methods run: r²SCAN) used 11 vCPU-minutes.", "Of these, the runs added for the analysis of the Fermi level (methods run: r²SCAN) used 16 vCPU-minutes.", "A calculation may also rest on runs that weren't added for it."]}}